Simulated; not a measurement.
{"formula": "Ba6RhS", "space_group": "R-3", "property": "Bader charges", "method": {"name": "r²SCAN, with Bader's analysis of the density", "program": "our DFT code", "known_error": "In our tests on over 100 crystals, our DFT code's and VASP's mean charges of an element differed by 0.01 e in the median, and by about 0.3 e at most, in perchlorates, where our DFT code's match a calculation with all the electrons."}, "notes": ["A Bader charge is not an oxidation state: in a salt it's usually smaller, and in an alloy it also counts how the atoms share the space.", "Our own script averages the atoms' charges, and gives any maximum of the density on a bond between two like atoms of a non-metal or metalloid to those atoms.", "The remaining notes are on the crystal's structure and ground state.", "r²SCAN can give a metal moments that are too large, or that the real one lacks, and can choose the wrong order."], "caution": "Some of these results are doubtful; see the notes after them.", "structure": {"cell": {"a": 7.816, "c": 22.491}, "sites": [["Ba", "18f", 0.0042, 0.352, 0.7473], ["Rh", "3a", 0, 0, 0], ["S", "3b", 0, 0, 0.5]], "relaxed_in": "r²SCAN", "starting_structure": "a calculated one from the Alexandria database"}, "values": {"mean_charges_e": null}, "ground_state": {"method": "r²SCAN", "program": "our DFT code", "energy_above_hull_meV_per_atom": 90, "magnetic_order": "ferromagnetic"}, "notes_on_the_results": {"notes": ["A run for this analysis departs from the ground state's: a moment differs by 0.80 μB. So one of the two isn't converged, or they are in different states. For that reason its figures, which follow, don't count as the crystal's values.", "Bader charges, in e, as each element's mean: Ba +0.63, Rh −2.23 and S −1.57.", "The atoms' regions have mean volumes, in Å³, of: Ba 51.0, Rh 51.5 and S 39.1."]}, "run_times": {"this_property": ["Our DFT code, r²SCAN single point with Bader charges, 2 runs (8 atoms, 245 k-points, spin-polarised): 2.5 to 2.8 min each on 16 vCPUs (Intel Xeon)."]}}